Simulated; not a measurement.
{"formula": "Bi12MnO20", "space_group": "C2", "property": "magnetic ordering temperature, exchange couplings and magnons", "method": {"name": "r²SCAN+U (U = 1.7 eV on Mn) fit to collinear orders' energies, with a classical Monte Carlo", "program": "The DFT code and UppASD 6.0.2", "known_error": "On oxides and fluorides with a U it was mostly too low, and came within a quarter of the measured ordering temperature for 7 of 9 in our first test but only 1 of 11 in a second, where it gave 0.1 to 2 times the measured one, and it was far too high for a ferromagnetic iodide."}, "notes": ["These values belong to the calculated collinear order, which may well not be the real one, and another order would have others.", "The couplings are from the energies of collinear orders, with the relaxed crystal held. 8 runs were made, in cells of up to 66 atoms. The k-meshes have 12 points.", "The Curie–Weiss temperature is much rougher than an ordering temperature, and can have the wrong sign where couplings compete.", "With the same couplings, quantum spins S would have mean-field and Curie–Weiss temperatures (S + 1)/S times as large as these classical ones.", "With a U the couplings and magnons may still be too strong. Classical spins order too low, which can hide that in the temperature.", "The values leave out spin–orbit coupling.", "The remaining notes are on the crystal's structure and ground state.", "In our tests on oxides, the gap in r²SCAN with a U missed measured ones by 0.5 eV on average, and was about as often too wide as too narrow.", "r²SCAN+U can choose the wrong magnetic order, or give one to a crystal that really has none."], "caution": "Some of these results are doubtful; see the notes after them.", "values": {"curie_temperature_K": null}, "structure": {"cell": {"a": 14.441, "b": 10.194, "c": 10.191, "beta": 134.83}, "sites": [["Bi", "4c", 0.0167, 0, 0.3354], ["Bi", "4c", 0.019, 0.648, 0.7005], ["Bi", "4c", 0.1744, 0.3089, 0.8511], ["Bi", "4c", 0.1761, 0.1439, 0.1942], ["Bi", "4c", 0.1786, 0.5048, 0.1616], ["Bi", "4c", 0.1881, 0.343, 0.5124], ["Mn", "2a", 0, 0.8256, 0], ["O", "4c", 0.0092, 0.4593, 0.258], ["O", "4c", 0.014, 0.1892, 0.7645], ["O", "4c", 0.0999, 0.9261, 0.0028], ["O", "4c", 0.1093, 0.7437, 0.2239], ["O", "4c", 0.1312, 0.071, 0.6204], ["O", "4c", 0.1351, 0.5761, 0.6473], ["O", "4c", 0.1955, 0.6336, 0.002], ["O", "4c", 0.197, 0.0244, 0.3955], ["O", "4c", 0.2463, 0.3166, 0.3765], ["O", "4c", 0.2457, 0.3399, 0.1115]], "relaxed_in": "r²SCAN+U (U = 1.7 eV on Mn)", "starting_structure": "a measured one from the Crystallography Open Database"}, "ground_state": {"method": "r²SCAN+U", "program": "dft", "energy_above_hull_meV_per_atom": 23, "magnetic_order": "ferromagnetic", "kind_of_order_is_decided_in_this_method": false}, "notes_on_the_results": {"notes": ["The fit is too poor for any of the figures below to be given as a value. Such a misfit comes from couplings of more than two spins, from orbitals that are filled differently in different orders, or from longer couplings than could be fitted.", "They are fitted to E = −Σ J e·e over pairs of unit vectors, so a positive J favours parallel spins. There are 2 couplings, out to 8.8 Å, which take in those of longer bonds. The fit misses the energies by 0.04 meV per spin, where those energies span 0.23 meV per spin. The spins are Mn 3.0 μB, by the orders' net moments.", "The chief couplings in meV, each with the first atom's number of such neighbours: Mn–Mn −0.03 (8 at 8.84 Å).", "All of one atom's couplings add up to: Mn −0.22 meV.", "Cooled in UppASD, the model ends in another collinear order, 0.22 meV per spin below this order. In that state the Mn–Mn pairs at 8.84 Å that are parallel in this order have a mean cosine of −1.00.", "In a classical Monte Carlo (UppASD) the cooled state orders at 0.67 K, against 0.87 K in mean field. That state isn't the collinear order that was calculated. The order's stiffness depends on distant couplings, which stand in for all longer ones, so the Monte Carlo's figure is rough. The Curie–Weiss temperature is −0.87 K.", "The remaining notes are on the crystal's structure and ground state.", "An atom of Mn has a shortest bond of 1.75 Å, against 1.91 in the starting structure. So it may have ended in a lower spin state than the real crystal's, and then the structure, moments and gap aren't the real one's.", "The crystal's relaxation began in space group I23 with 33 atoms in the primitive cell, and didn't keep that symmetry.", "The magnetic order is undecided, since the lowest states are too close to rank with confidence. The spins lie 8.8 Å or more apart and hardly couple, so they would be paramagnetic at all but the lowest temperatures.", "The gap depends on the order: in r²SCAN+U and on the same k-points, another state, with opposed spins and no net moment, has a gap that is 0.06 eV wider."]}, "run_times": {"this_property": ["r²SCAN+U single point, 8 runs (66 atoms, 12 k-points, spin-polarised): 38 to 66 s each on 16 vCPUs, summing to 6.3 min.", "UppASD, classical Heisenberg Monte Carlo temperature scan with the model's ground state (1 spin and 4 couplings per cell, supercells of some thousands of spins): 25 s on 16 vCPUs (Intel Xeon).", "Together these used 1.8 vCPU-hours."]}}